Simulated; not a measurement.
{"film": "NiSi2", "face": "NiSi₂(111)", "precursor": "Ni(CH2CHCH2)Cp", "co_reactants": ["SiHCl3", "H2"], "abbreviations": {"CpH": "cyclopentadiene, C5H6", "Cp": "cyclopentadienyl, C5H5"}, "about": "A calculated cycle of thermal atomic layer deposition (ALD), in growth on one face of the film itself, so it says nothing of nucleation on another material. Its values are calculated, and use a measurement only where they say so. The precursor and the process may never have been tried, and volatility wasn't calculated. * marks an adsorbed species, (g) a gas and (s) a solid. Formulas show which atoms are joined, and no multiple bonds.", "caveat": "In rev-vdW-DF2's tests of this slab with Cl, CO and an adatom, a finer k-mesh than the energies' moved an energy of adsorption by up to 0.02 eV (2.5%), a wider cell (where the site was the same) by 0.009 eV (1.1%), and more held layers by 0.01 eV (1.2%), where the percentages are of those energies' mean size.", "series": ["Thermal ALD on NiSi₂(111) with SiHCl3 and then H2, in which the metal's precursor changes", "Thermal ALD on NiSi₂(111) from Ni(CH2CHCH2)Cp, in which the co-reactant changes", "Thermal ALD from Ni(CH2CHCH2)Cp and SiHCl3 and then H2, in which the film or its face changes"], "conditions": "Ni(CH2CHCH2)Cp at 10 Pa for 2 s, then SiHCl3 at 100 Pa for 10 s, then H2 at 100 Pa for 10 s, each followed by 5 s in vacuum.", "method": {"slab": "The slab was cut from the crystal at rev-vdW-DF2's lattice (a = 5.437 Å), and is 10.9 Å thick, with its lowest 50% of atoms held and Si outermost. In rev-vdW-DF2 it had the lowest surface energy of 18 endings of 9 low-index faces that aren't polar, each in its smallest cell, at chemical potentials midway between those of the film's equilibria with its two neighbouring solids.", "dft": "Plane-wave PAW DFT in our DFT code. Each adsorbed fragment and each step was calculated alone on a slab about 11 to 14 Å wide. Learned potentials proposed poses and paths, and rev-vdW-DF2 gave the structures and the adsorbates' harmonic vibrations. r²SCAN+rVV10, optB88-vdW and RPBE are single points on those. optB88-vdW is close kin to rev-vdW-DF2, so their agreement shows little. RPBE has no dispersion, and can leave a molecule unbound on those structures, which acts as a false barrier to its landing, so its kinetics means little for bulky precursors.", "network": "The steps were listed by rule: the loss of each ligand, the scissions of small fragments, chosen transfers of H and of ligands, and the ways to volatile products. A step outside that list may be faster. A metal complex or silane that any of our cycles doses is taken only in the pose in which it lands, even where a step makes it on the face. Some have a form that is lower by 0.2 to about 2 eV, so such a step can be far too slow. A larger ligand breaks down only by the one or two routes that a rough search with the learned potential PET-MAD found easiest, and takes H in one order. That choice matters: for one Ru precursor, adding other cycles' carbon fragments cut the growth 7 to 600 times, and the precursor's own deposition thousands of times.", "rates": "Harmonic transition-state theory, on the adsorbates' own modes less a saddle's lowest, with those under 50 cm⁻¹ raised to that, and ideal gases with their full entropy. There's no tunnelling, and equivalent paths count once. Diffusion and a molecule's landing in its adsorbed state are assumed to have no barrier. An atom joins or leaves a solid, with no barrier, as a bare adatom. On a flat face a lone one usually lies well above the solid, so the last ligand may leave more easily at a real step or island. A metal atom can also do so with one of the face's O, as at a kink, and in a further run with one halogen. Either can give etching, which may or may not be real. Where DFT's layers of a compound film's own elements, or of Al or Zn, gather into islands, atoms also pass straight between those and the solids, which can speed etching as well as growth, though a step's values are a lone adatom's. Other atoms first have to leave theirs.", "simulation": "Our own mean-field rate equations, with 15 sites a nm² and nothing fitted to measurements, ran from the clean face for up to 100 cycles. Residues can go on building up for thousands, so even a growth that isn't marked as still changing may later fall, or stop. By-products never return, one with a metal, Si or B but no C or H leaves no faster than its vapour pressure in that functional allows (where it isn't also a reactant, and the calculated solids and 100 Pa of O2 can make it up; RPBE's is often many powers of ten above the others', and can give false etching), and the face keeps its structure. In a cycle, residues stay on top and block the face, and a solid that their chemical potentials favour is only noted. The precursor was also run by itself, on the steps that all its cycles on this face share, and once more with its metal's carbides, nitrides, oxides and phosphides free to grow and one atomic layer of the film within reach. Any carbon of its own can also become graphite, with no barrier, in a third such run, and in no other. In those three its own O, and its N except on a nitride, are crowded as its other fragments are. No other solid has a surface of its own, so the model can miss the growth of an oxide that ends a real window. The cycles ended sooner only where they repeated exactly, or were very slow to integrate. Any others are marked as still changing if their deposit varied by over 5% plus 0.005 atoms a nm² in the last 30, unless they swing. A swing's mean can depend on the time steps. The metal and each calculated compound of the film's two elements can grow, with no barrier to nucleation or to mixing, though a bare metal atom reaches a compound only through its pure solid, and one atomic layer of the earlier film can react in each cycle, or in the whole of a reactant's run by itself. Many windows rest on that depth. Si or B that nothing takes up stays adsorbed, so its dose limits itself by assumption. Bare foreign adatoms that are under 1e-20 a site name no solid, unless the face also holds islands of them, or bare carbon chains.", "crowding": "A fragment's binding weakens as in DFT's layers of it, or of one with the same two or more atoms other than H, and steeply beyond the densest, which a small cell can make too sharp for a large ligand. Any other, and NH3, is raised by the layer's spreading pressure times its van der Waals footprint, and if it's volatile by at most its binding. Any attraction in DFT's layers is left out, unless single atoms gather into islands. A gas with a calculated vapour pressure counts as volatile above 1e-4 Pa, a sharp switch that can itself start or stop the growth. Only this cycle's own layers lend their curves, so another cycle on this face may crowd the same fragment differently. A molecule that may lie on top of the layer takes almost no room, so one that evaporates slowly can pile up past a layer. A metal complex's saddle is raised as its reactants are, and any other by the mean of its two sides. There are no hydrogen bonds between unlike species, so NH3 and H2O are hindered too much. In 5678 of our rev-vdW-DF2 calculations of a fragment or a saddle in a layer of another, made after this rule was chosen, the mean rise was 0.52 eV, and 0.80 eV by this rule, whose mean error was 0.50 eV (77% of the rises' mean size). 40% of those layers were of O, CO, Cl or F, and 75% on pure metals. A full layer can jam, since a step's products need their whole size in it, which can give a false lack of growth. Growth can be very sensitive to those sizes: making one residue 7% smaller cut one cycle's a hundredfold, and giving fragments that differ only in H their own sizes, in place of one, moved some onsets by over 200 K, in several functionals alike. The model also assumes that H crowds only H, that bare metal atoms crowd only each other, that a co-reactant's own O, N, halogen, Si, B, Al or Zn species crowd only each other (but for O beside a halide or oxide precursor), and that all the rest crowd each other. In DFT's layers those groups do crowd each other. The assumption stands in for a real layer's defects and for reactions on top of it, so the groups' amounts can add up to more than a real face holds. One further run has a single group. Where a layer was calculated in two cells, and its lone fragment binds more strongly in the wider one than in the narrower, that gain is left out, as is any smaller repulsion."}, "checks_against_measurements": ["This model missed our pass mark against published processes (70% of each outcome right, and temperatures within 50 K, better than guessing their median and 75% in order). So did an earlier version, whose cases guided its changes. It ran at its own doses, on flat faces, and is fitted to no case, but wasn't built blind to any. Growth counted, self-limited or not, at any temperature that the paper tried, unless one foreign solid stayed favoured. The figures are rev-vdW-DF2's. Its new cases are too few for a pass. Of 6 processes that grew the metal, it grew it in 3, but all of those are just old cases with one more dose. In 6 that grew an oxide or a nitride, it grew no metal, but nothing else either. For 7 precursors, its temperatures of decomposition were a mean 219 K from the published ones (42% of the absolute temperature; +162 K with its sign), or 120 K (23%; +40 K) if their carbon can become graphite, against 85 K for guessing their median. Many of the published ones are only upper bounds, and one is disputed. On the old cases, which are no test of the changes, it grew the metal in 19 of the 24 that did (RPBE in 4, and rev-vdW-DF2 in 2 if every adsorbate crowds every other), and wrongly in 3 of the 11 that didn't. It was off by 78 K (16%; +58 K) in 18 lowest reported temperatures of growth, against 47 K for guessing, and by 267 K (50%; +255 K) in 8 of decomposition, or 126 K (24%; +37 K) with graphite, against 86 K. Temperatures outside 50 to 650 °C count as those ends, and without graphite 9 of the 15 precursors didn't decompose below 650 °C. Most of the processes that grew the metal burn the ligands of Ru, Rh or Ir, and none confirms the model's growth from a chloride, or of a silicide or an aluminide.", "Against the tabulated enthalpies of 26 whole reactions of 12 precursors (halides, carbonyls and RuO₄), for each molecule of precursor, the mean absolute error was 1.57 eV (47% of the mean size) in rev-vdW-DF2, 1.59 (47%) in r²SCAN+rVV10, 1.94 (57%) in optB88-vdW and 1.76 (52%) in RPBE. Every one was too far uphill in every method, so the methods' spread doesn't show this error. VASP repeated three of them in all but RPBE, and was a further 0.05 to 0.36 eV uphill (2% to 13% of the error). In rev-vdW-DF2, 93 differences between them of over 0.3 eV (5.1 on average) were 15% off, and 95% had the right sign. So rev-vdW-DF2 missed our pass mark (0.5 eV and 15%). For 3 that burn two precursors' ligands, the mean absolute error was 5.53 eV (8.9% of the mean size) in rev-vdW-DF2, 4.46 (7.1%) in r²SCAN+rVV10, 5.67 (9.1%) in optB88-vdW and 4.88 (7.8%) in RPBE. So rev-vdW-DF2 missed our pass mark (the same).", "Against 15 barriers of small molecules on Ru, Rh, Ir and NiAl, derived from measurements (three are those of functionals that match molecular beams, one of them RPBE), the mean absolute error was 0.41 eV (46% of the mean size) in rev-vdW-DF2, 0.50 (55%) in r²SCAN+rVV10, 0.35 (39%) in optB88-vdW and 0.16 (18%) in RPBE. On average rev-vdW-DF2 put the 7 from the gas 0.56 eV (77%) too low, the 5 splittings on the surface 0.29 eV (31%) too low and the 3 recombinations 0.28 eV (22%) too high. In rev-vdW-DF2, 29 differences between them of over 0.2 eV (0.87 on average) were 58% off, and 86% had the right sign. So rev-vdW-DF2 missed our pass mark (0.2 eV and 25%, with differences under 50% off and 85% right in sign). RPBE met it. Trends between faces are barely tested. No measured case had a halogen, a precursor or a large ligand, or was on Mo or a silicide.", "Against 9 binding energies of H, O and small molecules on Ru, Rh and Ir, derived from measurements, the mean absolute error was 0.33 eV (29% of the mean size) in rev-vdW-DF2, 0.49 (43%) in r²SCAN+rVV10, 0.33 (29%) in optB88-vdW and 0.29 (25%) in RPBE. In rev-vdW-DF2, all of them were too strong. RPBE's error is mostly that of NH₃ and two alkanes, which it binds too weakly or not at all. In rev-vdW-DF2, 7 differences between them of over 0.2 eV (0.61 on average) were 25% off, and 100% had the right sign. So rev-vdW-DF2 missed our pass mark (0.2 eV and 25%, with differences under 50% off and 85% right in sign). Trends between faces are barely tested. No measured case had a halogen, a precursor or a large ligand, or was on Mo or a compound."], "this_network": {"fragments": 86, "steps": {"with a saddle": 121, "with no saddle on their lowest proposed path": 4, "with an estimated top": 3, "dropped, since a fragment of theirs falls apart by itself": 1}, "layers": 15}, "how_steps_are_given": "Each functional's list is the reaction energy and the barrier (electronic, in eV), and log10 of the rate constant per second at 200, 300 and 400 °C. All are for the bare face, and count from reactants that lie apart, so crowding changes them. A rate is the constant times each reactant's coverage, and a landing's is for one site at its dose's pressure. The bonds and the prefactor are rev-vdW-DF2's, and the prefactor goes with the electronic barrier at 300 °C. The lists of fastest steps rank only scissions, chosen transfers and desorption, and not additions or most other reverse steps, which may be faster.", "cycle": {"simulation": "rev-vdW-DF2's at 350 °C", "outcome": "self-limited growth, off the film's composition, with solid C favoured", "its last cycle's balance for each Ni atom, to two figures, without traces but with side reactions, which an endless supply of gas can make huge": "0.99 Ni(CH2CHCH2)Cp(g) + 0.48 SiHCl3(g) + 1.2 H2(g) → 0.43 Ni2Si(s) + 0.99 CpH(g) + 0.75 CH3CHCH2(g) + 0.24 CH2CCH2(g) + 1.4 HCl(g)", "route": "One closed route along that cycle's net flows, for one unit of Ni2Si. Others run beside it, so its net reaction needn't be the balance.", "net": {"reaction": "2 Ni(CH2CHCH2)Cp(g) + SiHCl3(g) + 3 H2(g) → Ni2Si(s) + 2 CpH(g) + 2 CH3CHCH2(g) + 3 HCl(g)", "electronic energy, and free energy at 200, 300 and 400 °C with each gas at 1 bar, in eV": {"rev-vdW-DF2": [-1.36, -2.12, -2.34, -2.55], "r²SCAN+rVV10": [-1.21, -1.96, -2.19, -2.39], "optB88-vdW": [-1.14, -1.9, -2.12, -2.33], "RPBE": [-1.6, -2.36, -2.58, -2.79]}, "agreement": "The functionals agree on the sign at 300 °C, where they differ by up to 0.46 eV, or 20% of its mean size.", "by_other_methods": {"about": "Enthalpy at 298 K, partly from measurement. The gases and the solid's free atoms are in each method, in Gaussians, with rev-vdW-DF2's vibrations. The atoms condense by their elements' measured enthalpies of sublimation (CRC Handbook, 2000), and a compound forms from its elements in rev-vdW-DF2. It has no spin–orbit coupling, whose lowering of a heavy atom would put deposition further downhill. No rate or simulation uses it. Against the tabulated enthalpies of 12 reductions of gaseous halides and oxides by H₂, the mean absolute error was 0.46 eV (20% of the mean size) in ωB97M-V, 0.55 (23%) in ωB97M(2) and 0.35 (15%) in CCSD(T). So ωB97M-V missed our pass mark (0.5 eV and 15%). On the 26 reactions by which the slabs' methods were checked, the mean absolute error was 0.72 eV (21% of the mean size) in ωB97M-V, 0.85 (25%) in ωB97M(2) and 0.32 (9.4%) in CCSD(T). On the 3 that burn ligands, the mean absolute error was 1.68 eV (2.7% of the mean size) in ωB97M-V, 1.68 (2.7%) in ωB97M(2) and 0.32 (2.1%) in CCSD(T) (on the 1 that gave a value). No scored case had Rh or Ir. The double hybrid ωB97M(2) can break down on Ni and Co complexes: it gives 4.0 eV for Ni(CO)4 → Ni + 4 CO, over twice CCSD(T)'s 1.9. No scored case had Co.", "enthalpy_at_25_°C_eV": {"CCSD(T)": -0.49, "ωB97M-V": -2.5, "ωB97M(2)": 1.44}}}, "doses": [{"dose": "Ni(CH2CHCH2)Cp", "sum": "2 Ni(CH2CHCH2)Cp(g) → 2 Ni(cyclo[CCHCHCHCH])* + 2 CH3CHCH2(g)", "steps": [{"step": "Ni(CH2CHCH2)Cp(g) → Ni(CH2CHCH2)(Cp)*", "times": "2", "rev-vdW-DF2": [-1.72, 0.0, 3.8, 3.8, 3.7], "r²SCAN+rVV10": [-1.94, 0.0, 3.8, 3.8, 3.7], "optB88-vdW": [-1.84, 0.0, 3.8, 3.8, 3.7], "RPBE": [-0.45, 0.0, 2.7, 2.0, 1.6]}, {"step": "Ni(CH2CHCH2)(Cp)* → Ni(Cp)* + CH2CHCH2*", "times": "2", "note": "Its top is the highest of several saddles.", "rev-vdW-DF2": [-1.27, 0.31, 10.8, 11.3, 11.7], "r²SCAN+rVV10": [-1.28, 0.43, 9.5, 10.3, 10.8], "optB88-vdW": [-1.19, 0.25, 11.4, 11.8, 12.2], "RPBE": [-1.08, 0.27, 11.2, 11.7, 12.1], "bonds_at_the_saddle": "Ni–C 2.82 Å", "log10_prefactor": 14.0}, {"step": "Ni(Cp)* → Ni* + (Cp)*", "times": "2", "rev-vdW-DF2": [0.28, 0.51, 7.8, 8.8, 9.4], "r²SCAN+rVV10": [0.31, 0.62, 6.7, 7.8, 8.6], "optB88-vdW": [0.23, 0.49, 8.0, 8.9, 9.5], "RPBE": [0.17, 0.51, 7.9, 8.8, 9.4], "bonds_at_the_saddle": "Ni–C 2.39 Å", "log10_prefactor": 13.2}, {"step": "(Cp)* → cyclo[CCHCHCHCH]* + H*", "times": "2", "rev-vdW-DF2": [0.08, 1.33, -0.6, 1.6, 3.2], "r²SCAN+rVV10": [-0.07, 1.25, 0.2, 2.3, 3.7], "optB88-vdW": [0.13, 1.44, -1.8, 0.6, 2.3], "RPBE": [0.25, 1.5, -2.4, 0.1, 1.9], "bonds_at_the_saddle": "C–H 1.75 Å", "log10_prefactor": 13.3}, {"step": "Ni* + cyclo[CCHCHCHCH]* → Ni(cyclo[CCHCHCHCH])*", "times": "2", "note": "Its lowest proposed path had no saddle. Any further barrier is the height of a pose on that path over the lowest one.", "rev-vdW-DF2": [-0.24, 0.4, 9.3, 10.2, 10.8], "r²SCAN+rVV10": [-0.27, 0.51, 8.2, 9.2, 10.0], "optB88-vdW": [-0.29, 0.37, 9.7, 10.4, 11.0], "RPBE": [-0.32, 0.44, 8.9, 9.9, 10.5], "log10_prefactor": 13.7}, {"step": "CH2CHCH2* + H* → CH3CHCH2*", "times": "2", "rev-vdW-DF2": [-0.15, 0.72, 6.9, 8.2, 9.1], "r²SCAN+rVV10": [-0.06, 0.79, 6.1, 7.6, 8.6], "optB88-vdW": [-0.13, 0.76, 6.4, 7.8, 8.8], "RPBE": [-0.24, 0.59, 8.2, 9.3, 10.0], "bonds_at_the_saddle": "C–H 1.38 Å", "log10_prefactor": 14.5}, {"step": "CH3CHCH2* → CH3CHCH2(g)", "times": "2", "rev-vdW-DF2": [1.07, 1.07, 7.2, 9.0, 10.3], "r²SCAN+rVV10": [1.23, 1.23, 5.4, 7.6, 9.1], "optB88-vdW": [1.1, 1.1, 6.8, 8.7, 10.1], "RPBE": [0.33, 0.33, 13.0, 13.1, 13.1], "log10_prefactor": 18.4}]}, {"dose": "SiHCl3", "sum": "2 Ni(cyclo[CCHCHCHCH])* + SiHCl3(g) → Ni2Si(s) + 1/2 CpH(g) + 3/2 cyclo[CCHCHCHCH]* + 3 Cl*", "steps": [{"step": "Ni(cyclo[CCHCHCHCH])* → Ni* + cyclo[CCHCHCHCH]*", "times": "2", "note": "Its lowest proposed path had no saddle. Any further barrier is the height of a pose on that path over the lowest one.", "rev-vdW-DF2": [0.24, 0.64, 6.8, 8.0, 8.9], "r²SCAN+rVV10": [0.27, 0.77, 5.4, 6.9, 7.9], "optB88-vdW": [0.29, 0.66, 6.6, 7.9, 8.8], "RPBE": [0.32, 0.76, 5.5, 7.0, 8.0], "log10_prefactor": 13.6}, {"step": "SiHCl3(g) → SiHCl3*", "rev-vdW-DF2": [-0.39, 0.0, 4.8, 4.8, 4.7], "r²SCAN+rVV10": [-0.41, 0.0, 4.8, 4.8, 4.8], "optB88-vdW": [-0.5, 0.0, 4.8, 4.8, 4.8], "RPBE": [0.23, 0.23, -1.2, -0.5, 0.0]}, {"step": "SiHCl3* → SiCl3* + H*", "rev-vdW-DF2": [-0.8, 0.51, 7.4, 8.2, 8.8], "r²SCAN+rVV10": [-0.97, 0.61, 6.4, 7.4, 8.1], "optB88-vdW": [-0.78, 0.55, 7.0, 7.9, 8.5], "RPBE": [-0.62, 0.66, 5.8, 6.9, 7.7], "bonds_at_the_saddle": "Si–H 1.61 Å", "log10_prefactor": 12.7}, {"step": "cyclo[CCHCHCHCH]* + H* → (Cp)*", "times": "1/2", "rev-vdW-DF2": [-0.08, 1.25, 0.3, 2.6, 4.2], "r²SCAN+rVV10": [0.07, 1.33, -0.5, 1.9, 3.6], "optB88-vdW": [-0.13, 1.31, -0.4, 2.0, 3.7], "RPBE": [-0.25, 1.25, 0.3, 2.5, 4.2], "bonds_at_the_saddle": "C–H 1.75 Å", "log10_prefactor": 13.6}, {"step": "(Cp)* + H* → CpH*", "times": "1/2", "rev-vdW-DF2": [-0.36, 0.89, 3.7, 5.2, 6.3], "r²SCAN+rVV10": [-0.34, 0.99, 2.6, 4.3, 5.6], "optB88-vdW": [-0.31, 0.96, 2.9, 4.6, 5.8], "RPBE": [-0.25, 0.92, 3.3, 4.9, 6.1], "bonds_at_the_saddle": "C–H 1.33 Å", "log10_prefactor": 13.0}, {"step": "CpH* → CpH(g)", "times": "1/2", "rev-vdW-DF2": [1.46, 1.46, 3.5, 6.1, 7.8], "r²SCAN+rVV10": [1.65, 1.65, 1.5, 4.4, 6.4], "optB88-vdW": [1.48, 1.48, 3.3, 5.9, 7.7], "RPBE": [0.45, 0.45, 13.0, 13.1, 13.1], "log10_prefactor": 18.9}, {"step": "SiCl3* → SiCl2* + Cl*", "rev-vdW-DF2": [0.07, 0.85, 3.6, 5.1, 6.2], "r²SCAN+rVV10": [0.15, 1.01, 1.8, 3.7, 5.0], "optB88-vdW": [0.09, 0.93, 2.7, 4.4, 5.6], "RPBE": [0.03, 1.05, 1.4, 3.3, 4.7], "bonds_at_the_saddle": "Si–Cl 2.32 Å", "log10_prefactor": 12.6}, {"step": "SiCl2* → SiCl* + Cl*", "rev-vdW-DF2": [-0.21, 0.19, 10.7, 11.0, 11.2], "r²SCAN+rVV10": [-0.26, 0.22, 10.4, 10.8, 11.0], "optB88-vdW": [-0.19, 0.22, 10.3, 10.7, 11.0], "RPBE": [-0.19, 0.22, 10.3, 10.7, 11.0], "bonds_at_the_saddle": "Si–Cl 2.41 Å", "log10_prefactor": 12.7}, {"step": "SiCl* → Cl* + Si*", "rev-vdW-DF2": [-0.56, 0.34, 9.0, 9.7, 10.1], "r²SCAN+rVV10": [-0.58, 0.38, 8.5, 9.2, 9.7], "optB88-vdW": [-0.59, 0.35, 8.9, 9.5, 10.0], "RPBE": [-0.55, 0.43, 8.1, 8.9, 9.4], "bonds_at_the_saddle": "Si–Cl 3.57 Å", "log10_prefactor": 12.6}, {"step": "Ni* → Ni(s)", "times": "2", "reaction_energy_eV": {"rev-vdW-DF2": 0.28, "r²SCAN+rVV10": 0.28, "optB88-vdW": 0.23, "RPBE": 0.4}}, {"step": "1/2 Ni(s) + Si* → 1/2 NiSi2(s)", "times": "4", "reaction_energy_eV": {"rev-vdW-DF2": -0.59, "r²SCAN+rVV10": -0.73, "optB88-vdW": -0.47, "RPBE": -0.49}}, {"step": "2/3 NiSi2(s) → 1/3 Ni2Si(s) + Si*", "times": "3", "reaction_energy_eV": {"rev-vdW-DF2": 0.22, "r²SCAN+rVV10": 0.38, "optB88-vdW": 0.13, "RPBE": 0.14}}]}, {"dose": "H2", "sum": "3/2 cyclo[CCHCHCHCH]* + 3 H2(g) + 3 Cl* → 3/2 CpH(g) + 3 HCl(g)", "steps": [{"step": "H2(g) → H2*", "times": "3", "rev-vdW-DF2": [-0.05, 0.0, 5.8, 5.7, 5.7], "r²SCAN+rVV10": [-0.04, 0.0, 5.8, 5.7, 5.7], "optB88-vdW": [-0.06, 0.0, 5.8, 5.7, 5.7], "RPBE": [0.02, 0.02, 5.8, 5.7, 5.7]}, {"step": "H2* → 2 H*", "times": "3", "rev-vdW-DF2": [-0.52, 0.8, 1.8, 3.0, 3.9], "r²SCAN+rVV10": [-0.79, 0.79, 1.9, 3.2, 4.0], "optB88-vdW": [-0.54, 0.83, 1.5, 2.8, 3.7], "RPBE": [-0.45, 0.91, 0.6, 2.1, 3.1], "bonds_at_the_saddle": "H–H 1.08 Å", "log10_prefactor": 10.1}, {"step": "cyclo[CCHCHCHCH]* + H* → (Cp)*", "times": "3/2", "values": "as above"}, {"step": "(Cp)* + H* → CpH*", "times": "3/2", "values": "as above"}, {"step": "CpH* → CpH(g)", "times": "3/2", "values": "as above"}, {"step": "Cl* + H* → HCl*", "times": "3", "rev-vdW-DF2": [1.38, 1.63, -3.2, -0.4, 1.7], "r²SCAN+rVV10": [1.62, 1.89, -6.0, -2.6, -0.3], "optB88-vdW": [1.44, 1.69, -3.9, -0.9, 1.2], "RPBE": [1.24, 1.66, -3.6, -0.6, 1.4], "bonds_at_the_saddle": "Cl–H 1.53 Å", "log10_prefactor": 14.0}, {"step": "HCl* → HCl(g)", "times": "3", "rev-vdW-DF2": [0.2, 0.2, 12.0, 12.2, 12.3], "r²SCAN+rVV10": [0.2, 0.2, 12.0, 12.2, 12.3], "optB88-vdW": [0.23, 0.23, 11.7, 11.9, 12.1], "RPBE": [-0.01, 0.0, 13.0, 13.1, 13.1], "log10_prefactor": 13.9}]}]}, "competing_reactions": {"fastest_steps_of_each_reactant_and_ligand": {"Ni(CH2CHCH2)(Cp)*": [{"step": "Ni(CH2CHCH2)(Cp)* → Ni(Cp)* + CH2CHCH2*", "values": "as above"}, {"step": "Ni(CH2CHCH2)(Cp)* → Ni(CH2CHCH2)* + (Cp)*", "note": "Its top is the highest of several saddles.", "rev-vdW-DF2": [-1.26, 0.43, 8.6, 9.4, 10.0], "r²SCAN+rVV10": [-1.28, 0.59, 7.0, 8.1, 8.8], "optB88-vdW": [-1.2, 0.4, 9.0, 9.7, 10.2], "RPBE": [-1.2, 0.46, 8.3, 9.2, 9.8], "bonds_at_the_saddle": "Ni–C 2.10 Å", "log10_prefactor": 13.2}, {"step": "Ni(CH2CHCH2)(Cp)* → Ni(cyclo[CCHCHCHCH])(CH2CHCH2)* + H*", "note": "Its top is the highest of several saddles.", "rev-vdW-DF2": [-0.63, 0.99, 5.2, 6.7, 7.8], "r²SCAN+rVV10": [-0.89, 1.1, 3.9, 5.7, 6.9], "optB88-vdW": [-0.61, 1.02, 4.8, 6.4, 7.5], "RPBE": [-0.27, 1.18, 3.1, 5.0, 6.3], "bonds_at_the_saddle": "C–H 1.65 Å", "log10_prefactor": 15.4}, {"step": "Ni(CH2CHCH2)(Cp)* → Ni(CH2CHCH2)Cp(g)", "rev-vdW-DF2": [1.72, 1.72, 0.6, 3.6, 5.7], "r²SCAN+rVV10": [1.94, 1.94, -1.7, 1.7, 4.1], "optB88-vdW": [1.84, 1.84, -0.7, 2.6, 4.8], "RPBE": [0.45, 0.45, 13.0, 13.1, 13.1], "log10_prefactor": 18.7}], "SiHCl3*": [{"step": "SiHCl3* → SiHCl3(g)", "rev-vdW-DF2": [0.39, 0.39, 12.4, 12.9, 13.1], "r²SCAN+rVV10": [0.41, 0.41, 12.2, 12.7, 13.1], "optB88-vdW": [0.5, 0.5, 11.2, 11.9, 12.4], "RPBE": [-0.23, 0.0, 13.0, 13.1, 13.1], "log10_prefactor": 16.3}, {"step": "SiHCl3* → SiCl3* + H*", "values": "as above"}, {"step": "SiHCl3* → SiHCl2* + Cl*", "rev-vdW-DF2": [-0.91, 0.49, 7.2, 8.1, 8.7], "r²SCAN+rVV10": [-1.03, 0.64, 5.6, 6.8, 7.6], "optB88-vdW": [-0.9, 0.49, 7.2, 8.1, 8.7], "RPBE": [-0.74, 0.87, 3.2, 4.7, 5.9], "bonds_at_the_saddle": "Si–Cl 2.23 Å", "log10_prefactor": 12.4}], "H2*": [{"step": "H2* → H2(g)", "rev-vdW-DF2": [0.05, 0.05, 11.3, 11.2, 11.1], "r²SCAN+rVV10": [0.04, 0.04, 11.4, 11.3, 11.2], "optB88-vdW": [0.06, 0.06, 11.1, 11.1, 11.0], "RPBE": [-0.02, 0.0, 12.0, 11.8, 11.6], "log10_prefactor": 11.6}, {"step": "H2* → 2 H*", "values": "as above"}], "CH2CHCH2*": [{"step": "CH2CHCH2* → CH2CCH2* + H*", "rev-vdW-DF2": [0.18, 1.29, 1.3, 3.5, 5.0], "r²SCAN+rVV10": [0.05, 1.21, 2.2, 4.2, 5.6], "optB88-vdW": [0.23, 1.4, 0.1, 2.5, 4.2], "RPBE": [0.29, 1.42, 0.0, 2.4, 4.1], "bonds_at_the_saddle": "C–H 1.73 Å", "log10_prefactor": 14.8}, {"step": "CH2CHCH2* → CH2CHCH* + H*", "rev-vdW-DF2": [0.25, 1.54, -0.6, 2.0, 3.8], "r²SCAN+rVV10": [0.1, 1.57, -0.9, 1.8, 3.6], "optB88-vdW": [0.21, 1.61, -1.3, 1.4, 3.4], "RPBE": [0.17, 1.52, -0.4, 2.2, 4.0], "bonds_at_the_saddle": "C–H 1.41 Å", "log10_prefactor": 15.5}, {"step": "CH2CHCH2* → CH2CH* + CH2*", "rev-vdW-DF2": [0.81, 1.84, -5.0, -1.7, 0.7], "r²SCAN+rVV10": [0.8, 1.83, -4.9, -1.6, 0.8], "optB88-vdW": [0.77, 1.86, -5.1, -1.8, 0.6], "RPBE": [0.71, 1.95, -6.0, -2.5, 0.0], "bonds_at_the_saddle": "C–C 2.54 Å", "log10_prefactor": 14.6}], "(Cp)*": [{"step": "(Cp)* → cyclo[CCHCHCHCH]* + H*", "values": "as above"}, {"step": "(Cp)* → CHCHCHCHCH*", "rev-vdW-DF2": [0.44, 1.66, -4.8, -1.9, 0.2], "r²SCAN+rVV10": [0.29, 1.63, -4.4, -1.5, 0.5], "optB88-vdW": [0.39, 1.69, -5.1, -2.1, 0.0], "RPBE": [0.52, 1.88, -7.1, -3.8, -1.4], "bonds_at_the_saddle": "C–C 2.45 Å", "log10_prefactor": 12.8}]}, "the_precursor_alone": {"about": "One dose and purge of the precursor on the clean face at 400 °C, in rev-vdW-DF2's simulation.", "gases_given_off_less_taken_up_per_nm2": {"Ni(CH2CHCH2)Cp(g)": -6.8, "CH3CHCH2(g)": 4.4, "CH2CCH2(g)": 2.3, "CpH(g)": 2.1}, "left_on_each_nm2": {"cyclo[CCHCHCHCH]*": 3.8, "cyclo[CH(Si)CHCHCHCH]*": 0.92, "CHCHCH*": 0.14}, "one_of_its_routes": "1/3 NiSi2(s) + Ni(CH2CHCH2)Cp(g) → 2/3 Ni2Si(s) + cyclo[CCHCHCHCH]* + CH3CHCH2(g)", "steps": [{"step": "Ni(CH2CHCH2)Cp(g) → Ni(CH2CHCH2)(Cp)*", "values": "as above"}, {"step": "Ni(CH2CHCH2)(Cp)* → Ni(Cp)* + CH2CHCH2*", "values": "as above"}, {"step": "Ni(Cp)* → Ni* + (Cp)*", "values": "as above"}, {"step": "(Cp)* → cyclo[CCHCHCHCH]* + H*", "values": "as above"}, {"step": "CH2CHCH2* + H* → CH3CHCH2*", "values": "as above"}, {"step": "CH3CHCH2* → CH3CHCH2(g)", "values": "as above"}, {"step": "Ni* → Ni(s)", "values": "as above"}, {"step": "2/3 NiSi2(s) → 1/3 Ni2Si(s) + Si*", "times": "2", "values": "as above"}, {"step": "1/2 Ni(s) + Si* → 1/2 NiSi2(s)", "times": "2", "values": "as above"}]}, "by_thermodynamics": {"about": "Each reactant's most favourable overall reaction by itself or with the film, whatever its rate, among the calculated solids and this network's gases, by rev-vdW-DF2's free energy at 300 °C.", "Ni(CH2CHCH2)Cp": {"reaction": "9 NiSi2(s) + Ni(CH2CHCH2)Cp(g) → 10 NiSi(s) + 8 SiC(s) + 5 H2(g)", "electronic energy, and free energy at 200, 300 and 400 °C with each gas at 1 bar, in eV": {"rev-vdW-DF2": [-7.08, -9.55, -9.84, -10.15], "r²SCAN+rVV10": [-6.74, -9.21, -9.51, -9.82], "optB88-vdW": [-7.92, -10.39, -10.69, -10.99], "RPBE": [-3.96, -6.43, -6.72, -7.03]}, "agreement": "The functionals agree on the sign at 300 °C, where they differ by up to 3.97 eV, or 43% of its mean size."}, "SiHCl3": {"reaction": "SiHCl3(g) → 1/4 Si(s) + 3/4 SiCl4(g) + 1/2 H2(g)", "electronic energy, and free energy at 200, 300 and 400 °C with each gas at 1 bar, in eV": {"rev-vdW-DF2": [-0.01, -0.08, -0.09, -0.1], "r²SCAN+rVV10": [0.0, -0.07, -0.08, -0.09], "optB88-vdW": [0.0, -0.06, -0.07, -0.09], "RPBE": [0.08, 0.01, 0.0, -0.01]}, "agreement": "The functionals disagree on the sign at 300 °C, where they differ by up to 0.09 eV."}, "H2": "none"}, "decomposition_in_the_gas": {"method": "Single points in Gaussian bases in our DFT code, on PBE0-D3(BJ) structures, for the single steps that a search with the learned potential OrbMol-v2 found likeliest. Saddles have transition-state theory's rates, and bonds that break without one a ceiling, from rejoining at every collision. The rates are for 10 Pa of the vapour in 100 Pa of N2, and are forward ones alone, so less is lost where the products rejoin. Surfaces, chains and routes of several steps aren't counted, and can be far faster. Against 5 measured rates of silanes' and aluminium alkyls' eliminations at high pressure, the rates were off by a mean factor of 18.1 in ωB97M-V, 19.8 in PBE0-D3(BJ) and 86.0 in r²SCAN-D4. As free-energy barriers, in ωB97M-V, 8 differences between them of over 0.2 eV (0.68 on average) were 29% off, and 100% had the right sign. So ωB97M-V missed our pass mark (tenfold, with differences under 50% off and 85% right in sign). No transition metal's rate was checked, nor the slowing at low pressure. These rates aren't in the simulation.", "Ni(CH2CHCH2)Cp": {"fastest_at_400_°C": "Ni(CH2CHCH2)Cp → NiHCp + CH2CCH2", "doubts": ["Some of these results are doubtful; see the notes after them."], "log10 of a ceiling on the calculated channels' forward rate per second at 200, 300 and 400 °C": {"ωB97M-V": [-7.3, -2.6, 0.7], "PBE0-D3(BJ)": [-8.6, -3.6, -0.2], "r²SCAN-D4": [-12.4, -6.8, -2.9], "ωB97M(2)": [-23.1, -15.6, -10.4], "CCSD(T)": [-15.0, -8.9, -4.7]}, "notes_on_the_results": {"doubts": ["The fastest channel, Ni(CH2CHCH2)Cp → NiHCp + CH2CCH2, needs a change of spin, so its real rate may be lower by many powers of ten.", "ωB97M-V's energy of Ni(CH2CHCH2)Cp → NiHCp + CH2CCH2 is 70 kJ/mol below CCSD(T)'s 337 (both electronic), so the main value is unsure.", "The energy of Ni(CH2CHCH2)Cp → NiHCp + CH2CCH2 by ωB97M(2) lies 97 kJ/mol outside the other functionals' 267 to 313 (all electronic). Either side may be wrong."]}}, "SiHCl3": {"fastest_at_400_°C": "SiHCl3 → SiCl2 + HCl", "log10 of the calculated channels' forward rate per second at 200, 300 and 400 °C": {"ωB97M-V": [-18.0, -12.5, -8.6], "PBE0-D3(BJ)": [-16.2, -11.0, -7.4], "r²SCAN-D4": [-15.6, -10.5, -7.0], "ωB97M(2)": [-18.8, -13.1, -9.2], "CCSD(T)": [-18.4, -12.8, -8.9]}}, "H2": {"fastest_at_400_°C": "H2 → 2 H", "log10 of a ceiling on the calculated channels' forward rate per second at 200, 300 and 400 °C": {"ωB97M-V": [-39.8, -31.6, -25.8], "PBE0-D3(BJ)": [-38.0, -30.1, -24.5], "r²SCAN-D4": [-39.4, -31.3, -25.6], "ωB97M(2)": [-39.8, -31.6, -25.8], "CCSD(T)": [-40.2, -31.9, -26.1]}}}}, "simulated_growth": {"about": "Simulated every 25 °C. Growth is the metal's atoms a nm² in the last cycle, and counts from 0.15. It's unlimited, as in chemical vapour deposition, if it's over 30 or if a dose of the precursor by itself still deposits over a quarter as much after 200 to 1,900 s of it, on the shared steps, which lack any traps or routes that this cycle's add. That deposit may then still be changing, by tenfold or more. What one reactant deposits otherwise is named at about that share, and etching is a net loss of the metal. Such rates assume an endless supply of gas. Self-limited growth needn't be saturated, since the cycle may clear the residues that stop a reactant by itself. A window is where growth is self-limited, the metal's share of the deposit is within 9 at.% of the film's, the precursor doesn't go on depositing with its residues, and no foreign solid is named. One is named only if it's favoured at the end of every dose (in unlimited growth, of the precursor's), among the elements and the incomplete set of compounds, nearly all binary, that were calculated. The face also has to hold over one atom a nm² of each of its foreign elements, even if only in whole ligands, so a solid may be favoured within a window too. Of several, the one that gains most for each of its atoms is named, though another may be more stable. All four functionals put every checked deposition from a halide, a carbonyl or RuO4 too far uphill, by about half of its enthalpy's mean size, so a lack of growth, or etching, may be false even where they agree.", "doubt": "Any metal from the precursor by itself grows at this compound face's rates, though it would soon cover the face, so such growth may be false. The precursor's carbon has no sink in the model's main runs, so any that stays shuts the face, and limits the growth by assumption. A lack of deposition by the precursor alone, or a window's upper end, is therefore no sign that it's stable. In the other limit, if its carbon can also become graphite with no barrier, which may be too easy, the precursor alone first goes on depositing at 550 °C in rev-vdW-DF2. Only bare C atoms and chains become graphite, so any other fragments can jam the face, and delay that by over 100 K. Near or below the simulated amounts of Ni* and Cl*, DFT's layers rebuild the face or react, so their saturation is unsure, and a real face may go on reacting.", "rev-vdW-DF2": {"outcomes": {"50 to 150 °C": "no growth of NiSi2", "175 to 275 °C": "no growth of NiSi2, with solid C favoured", "300 to 550 °C": "self-limited growth, off the film's composition, with solid C favoured", "575 to 625 °C": "self-limited growth, off the film's composition", "650 °C": "self-limited growth, off the film's composition; a dose converts or removes nearly all of the main solid within reach, so the amounts may depend on that assumed depth"}, "°C": [100, 150, 200, 250, 300, 350, 400], "Ni in a cycle": [0.0066, 0, 0.045, 0.022, 0.28, 1.1, 3.3], "Si in a cycle": [0, 0, 0.0089, 0.0071, 0.13, 0.55, 1.6], "Ni from the precursor alone, with no sink for its carbon": [0, 0.019, 0, 0, 0, 0, 0], "Ni from the precursor alone, if its residues can form solids, and its carbon graphite, with no barrier": [0, 0.019, 0, 0, 0, 0, 0], "still_changing_in_the_last_cycle": "125, 225 to 275 and 425 to 475 °C", "earlier_cycles_that_did_grow_where_the_last_doesn't,_if_ten_or_more": {"250 °C": 31, "275 °C": 17}, "C left in broken ligands by its first dose": [9.6, 5.9, 20, 34, 30, 26, 24], "at_275_°C_where_the_cycles_give_no_growth": {"left_on_each_nm2": {"Ni*": 11, "Cl*": 7.5, "Ni(cyclo[CCHCHCHCH])*": 2.6, "NiCl*": 0.16}, "most_limiting_step": "Cl* + H* → HCl*, in the dose and purge of H2. Its barrier on the bare face is 1.63 eV. Made ten times faster both ways, it raises the growth a few cycles later from 0.12 to 0.31, the most of 15 tried that pile up no residue. Over the last 20 of 200 more cycles the mean growth is 0.22 with that haste, and 0.13 without."}}, "r²SCAN+rVV10": {"outcomes": {"50 to 225 °C": "no growth of NiSi2", "250 °C": "no growth of NiSi2, with solid C favoured", "275 to 650 °C": "self-limited growth, off the film's composition, with solid C favoured"}, "°C": [100, 150, 200, 250, 300, 350, 400], "Ni in a cycle": [0, 0, 0.033, 0.022, 0.27, 0.28, 1.1], "Si in a cycle": [0, 0, 0.0068, 0, 0.0069, 0.055, 0.43], "Ni from the precursor alone, with no sink for its carbon": [0.013, 0, 0, 0, 0, 0, 0], "Ni from the precursor alone, if its residues can form solids, and its carbon graphite, with no barrier": [0.013, 0, 0, 0, 0, 0, 0], "still_changing_in_the_last_cycle": "225 to 300, 350 and 500 to 525 °C", "earlier_cycles_that_did_grow_where_the_last_doesn't,_if_ten_or_more": {"250 °C": 38}, "C left in broken ligands by its first dose": [9.7, 14, 30, 32, 30, 28, 26], "at_250_°C_where_the_cycles_give_no_growth": {"left_on_each_nm2": {"Cl*": 7.8, "Ni*": 6.6, "Ni(cyclo[CCHCHCHCH])*": 2.5, "cyclo[CCHCHCHCH]*": 0.18}, "most_limiting_step": "H2* → 2 H*, in the dose and purge of H2. Its barrier on the bare face is 0.79 eV. Made ten times faster both ways, it raises the growth a few cycles later from 0.025 to 0.088, the most of 8 tried that pile up no residue. Over the last 20 of 200 more cycles the mean growth is 0.22 with that haste, and 0.14 without."}}, "optB88-vdW": {"outcomes": {"50 to 125 °C": "no growth of NiSi2", "150 to 275 °C": "no growth of NiSi2, with solid C favoured", "300 to 575 °C": "self-limited growth, off the film's composition, with solid C favoured", "600 to 650 °C": "self-limited growth, off the film's composition"}, "°C": [100, 150, 200, 250, 300, 350, 400], "Ni in a cycle": [0.0062, 0.011, 0.016, 0.02, 0.19, 0.87, 2.3], "Si in a cycle": [0, 0.0057, 0, 0, 0.072, 0.34, 1.1], "Ni from the precursor alone, with no sink for its carbon": [0.006, 0.017, 0.0057, 0, 0, 0.0055, 0.0097], "Ni from the precursor alone, if its residues can form solids, and its carbon graphite, with no barrier": [0.006, 0.017, 0.0057, 0, 0, 0.0055, 0.0097], "still_changing_in_the_last_cycle": "150, 200, 275 and 425 to 475 °C", "earlier_cycles_that_did_grow_where_the_last_doesn't,_if_ten_or_more": {"250 °C": 22, "275 °C": 18}, "C left in broken ligands by its first dose": [9.7, 8.8, 4.6, 24, 34, 31, 28], "at_275_°C_where_the_cycles_give_no_growth": {"left_on_each_nm2": {"Ni*": 13, "Cl*": 7.7, "Ni(cyclo[CCHCHCHCH])*": 3.1, "cyclo[CCHCHCHCH]*": 0.12}, "most_limiting_step": "Cl* + H* → HCl*, in the dose and purge of H2. Its barrier on the bare face is 1.69 eV. Made ten times faster both ways, it raises the growth a few cycles later from 0.049 to 0.21, the most of 15 tried that pile up no residue. Over the last 20 of 200 more cycles the mean growth is 0.18 with that haste, and 0.072 without."}}, "RPBE": {"outcomes": {"50 to 125 °C": "no growth of NiSi2", "150 to 550 °C": "no growth of NiSi2, with solid C favoured", "575 to 650 °C": "self-limited growth, off the film's composition, with solid C favoured"}, "°C": [100, 150, 200, 250, 300, 350, 400], "Ni in a cycle": [0, 0, 0.0062, 0.0066, 0.013, 0.072, 0.0091], "Si in a cycle": [0, 0, 0, 0, 0, 0, 0], "Ni from the precursor alone, with no sink for its carbon": [-0.012, -0.014, -0.011, 0.0073, 0, 0, 0], "Ni from the precursor alone, if its residues can form solids, and its carbon graphite, with no barrier": [-0.012, -0.014, -0.011, 0.0073, 0, 0, 0], "still_changing_in_the_last_cycle": "325 to 375 and 425 °C", "earlier_cycles_that_did_grow_where_the_last_doesn't,_if_ten_or_more": {"400 °C": 43}, "C left in broken ligands by its first dose": [2.8, 2.3, 0.52, 2.4, 5.5, 7.0, 7.5], "at_400_°C_where_the_cycles_give_no_growth": {"left_on_each_nm2": {"Ni*": 12, "Ni(cyclo[CCHCHCHCH])*": 2.5}, "most_limiting_step": "(Cp)* + H* → CpH*, in the dose and purge of H2. Its barrier on the bare face is 0.92 eV. Made ten times faster both ways, it raises the growth a few cycles later from 0.0092 to 0.026, the most of 16 tried that pile up no residue. Over the last 20 of 200 more cycles the mean growth is 0.027 with that haste, and 0.011 without."}}, "rev-vdW-DF2, if every adsorbate crowds every other": {"50 to 150 °C": "no growth of NiSi2", "175 to 525 °C": "no growth of NiSi2, with solid C favoured", "550 °C": "unlimited growth, off the film's composition, with solid C favoured; the precursor by itself deposits more if its residues can form Ni3C (which is unstable to its elements at 300 °C, and so stands for an impure film)", "575 to 650 °C": "unlimited growth, off the film's composition, with solid C favoured"}, "rev-vdW-DF2, if a metal atom can join or leave the film with one halogen, as at a kink": {"50 to 150 °C": "no growth of NiSi2", "175 to 275 °C": "no growth of NiSi2, with solid C favoured", "300 to 550 °C": "self-limited growth, off the film's composition, with solid C favoured", "575 to 625 °C": "self-limited growth, off the film's composition", "650 °C": "self-limited growth, off the film's composition; a dose converts or removes nearly all of the main solid within reach, so the amounts may depend on that assumed depth"}}, "one_simulated_cycle": {"about": "Cycle 100 of rev-vdW-DF2's simulation at 350 °C, on each nm². Only the largest amounts are given.", "doses": [{"dose": "Ni(CH2CHCH2)Cp", "gases_given_off_less_taken_up": {"Ni(CH2CHCH2)Cp(g)": -1.1, "CH3CHCH2(g)": 0.84, "CpH(g)": 0.28, "CH2CCH2(g)": 0.28, "HCl(g)": 0.011}, "left_after_its_purge": {"Cl*": 6.1, "Ni*": 5.8, "Ni(cyclo[CCHCHCHCH])*": 2.0, "cyclo[CCHCHCHCH]*": 1.2, "CHCHC*": 0.086, "NiCl*": 0.082}, "change_in_solids": {"Ni2Si(s)": -0.24}}, {"dose": "SiHCl3", "gases_given_off_less_taken_up": {"SiHCl3(g)": -0.55, "CpH(g)": 0.24, "HCl(g)": 0.061}, "left_after_its_purge": {"Cl*": 7.8, "Ni*": 5.0, "Ni(cyclo[CCHCHCHCH])*": 1.8, "cyclo[CCHCHCHCH]*": 1.1, "CHCHC*": 0.086}, "change_in_solids": {"Ni2Si(s)": 0.66}}, {"dose": "H2", "gases_given_off_less_taken_up": {"HCl(g)": 1.6, "H2(g)": -1.4, "CpH(g)": 0.6, "CH3CHCH2(g)": 0.0091}, "left_after_its_purge": {"Cl*": 6.2, "Ni*": 4.5, "Ni(cyclo[CCHCHCHCH])*": 2.3, "CHCHC*": 0.087, "NiCl*": 0.06}, "change_in_solids": {"Ni2Si(s)": 0.069}}]}, "simulated_window_up_to_400_°C": {"rev-vdW-DF2": "none", "r²SCAN+rVV10": "none", "optB88-vdW": "none", "RPBE": "none", "agreement": "No functional has one.", "rev-vdW-DF2, if every adsorbate crowds every other": "none", "rev-vdW-DF2, if a metal atom can join or leave the film with one halogen, as at a kink": "none", "self-limited growth, without the window's other conditions": {"rev-vdW-DF2": "300 to 400 °C", "r²SCAN+rVV10": "275 to 400 °C", "optB88-vdW": "300 to 400 °C", "RPBE": "none"}}}